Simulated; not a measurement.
{"series": "surface segregation, as the strain changes (dopant: Al; its sublattice: cation sites; crystal: GaAs; face: (001)-c(4×4)β; cover: none)", "what_changes": "the strain", "about": "These values are gathered from the members' own records, and the series may have further members that aren't given here. A pair of members is compared in the methods that have both. The methods disagree on it if two put it in opposite orders, each by more than any stated margin, and it's otherwise too close to tell if one is within that margin. Signs are counted likewise. A percentage is null where the mean size is within the margin. Agreement between methods doesn't show that they're right.", "quantities": [{"quantity": "the segregation energy from a deep layer to the lowest site in the outermost layer of the atoms that it replaces, with any cover left in place, in eV", "methods_and_checks": ["Plane-wave PAW DFT on slabs in the DFT code, with no zero-point terms. The structures were relaxed with r²SCAN+rVV10, and any other method is a single point on those. This sort of step missed our check against measurements. Against 6 measured segregation enthalpies on Si(001) and Ge(001), r²SCAN+rVV10 was off by 0.29 eV on average (53% of their mean size), and too low in 4. On the same structures the error was 0.30 eV (53%) in HSE06-D3(BJ), 0.26 eV (47%) in rev-vdW-DF2, 0.28 eV (51%) in RPBE. Of 9 differences over 0.3 eV between those cases, r²SCAN+rVV10 had the right sign in 8, and was off by 0.39 eV (72%) on average. The references are all one laboratory's, from growth that may not have reached equilibrium, and no compound was checked. RPBE has no dispersion term, so can put a state that dispersion binds, as it does a large adsorbed molecule, far too high. The methods' agreement is therefore also counted without it. "], "members": [{"member": "strained by −3.0% in its plane", "r²SCAN+rVV10": 0.02, "HSE06-D3(BJ)": 0.01, "rev-vdW-DF2": 0.05, "RPBE": 0.06}, {"member": "none", "r²SCAN+rVV10": 0.02, "HSE06-D3(BJ)": 0.02, "rev-vdW-DF2": 0.05, "RPBE": 0.06, "ωB97M-V": 0.01}, {"member": "strained by +3.0% in its plane", "r²SCAN+rVV10": 0.02, "HSE06-D3(BJ)": 0.03, "rev-vdW-DF2": 0.05, "RPBE": 0.06, "ωB97M-V": 0.02}], "agreement": {"margin": 0.03, "all methods but RPBE": {"on_each_member's_sign": {"agree": 0, "disagree": 0, "too_close_to_tell": 3}, "on_each_pair's_order": {"agree": 0, "disagree": 0, "too_close_to_tell": 3}}, "all methods": {"on_each_member's_sign": {"agree": 0, "disagree": 0, "too_close_to_tell": 3}, "on_each_pair's_order": {"agree": 0, "disagree": 0, "too_close_to_tell": 3}}, "HSE06-D3(BJ) against r²SCAN+rVV10": {"on_each_member's_sign": {"agree": 0, "disagree": 0, "too_close_to_tell": 3}, "on_each_pair's_order": {"agree": 0, "disagree": 0, "too_close_to_tell": 3}, "mean_difference": 0.0, "mean_absolute_difference_as_percent_of_the_mean_size": null, "mean_absolute_difference_in_changes_between_members_as_percent_of_their_mean_size": null}, "rev-vdW-DF2 against r²SCAN+rVV10": {"on_each_member's_sign": {"agree": 0, "disagree": 0, "too_close_to_tell": 3}, "on_each_pair's_order": {"agree": 0, "disagree": 0, "too_close_to_tell": 3}, "mean_difference": 0.03, "mean_absolute_difference_as_percent_of_the_mean_size": null, "mean_absolute_difference_in_changes_between_members_as_percent_of_their_mean_size": null}, "ωB97M-V against r²SCAN+rVV10": {"on_each_member's_sign": {"agree": 0, "disagree": 0, "too_close_to_tell": 2}, "on_each_pair's_order": {"agree": 0, "disagree": 0, "too_close_to_tell": 1}, "mean_difference": -0.005, "mean_absolute_difference_as_percent_of_the_mean_size": null, "mean_absolute_difference_in_changes_between_members_as_percent_of_their_mean_size": null}, "RPBE against r²SCAN+rVV10": {"on_each_member's_sign": {"agree": 0, "disagree": 0, "too_close_to_tell": 3}, "on_each_pair's_order": {"agree": 0, "disagree": 0, "too_close_to_tell": 3}, "mean_difference": 0.04, "mean_absolute_difference_as_percent_of_the_mean_size": null, "mean_absolute_difference_in_changes_between_members_as_percent_of_their_mean_size": null}}}, {"quantity": "the segregation energy from a deep layer to the lowest site in the second outermost layer of the atoms that it replaces, with any cover left in place, in eV", "methods_and_checks": ["Plane-wave PAW DFT on slabs in the DFT code, with no zero-point terms. The structures were relaxed with r²SCAN+rVV10, and any other method is a single point on those. This sort of step missed our check against measurements. Against 6 measured segregation enthalpies on Si(001) and Ge(001), r²SCAN+rVV10 was off by 0.29 eV on average (53% of their mean size), and too low in 4. On the same structures the error was 0.30 eV (53%) in HSE06-D3(BJ), 0.26 eV (47%) in rev-vdW-DF2, 0.28 eV (51%) in RPBE. Of 9 differences over 0.3 eV between those cases, r²SCAN+rVV10 had the right sign in 8, and was off by 0.39 eV (72%) on average. The references are all one laboratory's, from growth that may not have reached equilibrium, and no compound was checked. RPBE has no dispersion term, so can put a state that dispersion binds, as it does a large adsorbed molecule, far too high. The methods' agreement is therefore also counted without it. "], "members": [{"member": "strained by −3.0% in its plane", "r²SCAN+rVV10": -0.01, "HSE06-D3(BJ)": -0.01, "rev-vdW-DF2": 0.0, "RPBE": 0.0}, {"member": "none", "r²SCAN+rVV10": -0.01, "HSE06-D3(BJ)": -0.01, "rev-vdW-DF2": 0.0, "RPBE": 0.0, "ωB97M-V": -0.01}, {"member": "strained by +3.0% in its plane", "r²SCAN+rVV10": -0.01, "HSE06-D3(BJ)": -0.01, "rev-vdW-DF2": 0.0, "RPBE": 0.0, "ωB97M-V": -0.02}], "agreement": {"margin": 0.03, "all methods but RPBE": {"on_each_member's_sign": {"agree": 0, "disagree": 0, "too_close_to_tell": 3}, "on_each_pair's_order": {"agree": 0, "disagree": 0, "too_close_to_tell": 3}}, "all methods": {"on_each_member's_sign": {"agree": 0, "disagree": 0, "too_close_to_tell": 3}, "on_each_pair's_order": {"agree": 0, "disagree": 0, "too_close_to_tell": 3}}, "HSE06-D3(BJ) against r²SCAN+rVV10": {"on_each_member's_sign": {"agree": 0, "disagree": 0, "too_close_to_tell": 3}, "on_each_pair's_order": {"agree": 0, "disagree": 0, "too_close_to_tell": 3}, "mean_difference": 0.0, "mean_absolute_difference_as_percent_of_the_mean_size": null, "mean_absolute_difference_in_changes_between_members_as_percent_of_their_mean_size": null}, "rev-vdW-DF2 against r²SCAN+rVV10": {"on_each_member's_sign": {"agree": 0, "disagree": 0, "too_close_to_tell": 3}, "on_each_pair's_order": {"agree": 0, "disagree": 0, "too_close_to_tell": 3}, "mean_difference": 0.01, "mean_absolute_difference_as_percent_of_the_mean_size": null, "mean_absolute_difference_in_changes_between_members_as_percent_of_their_mean_size": null}, "ωB97M-V against r²SCAN+rVV10": {"on_each_member's_sign": {"agree": 0, "disagree": 0, "too_close_to_tell": 2}, "on_each_pair's_order": {"agree": 0, "disagree": 0, "too_close_to_tell": 1}, "mean_difference": -0.005, "mean_absolute_difference_as_percent_of_the_mean_size": null, "mean_absolute_difference_in_changes_between_members_as_percent_of_their_mean_size": null}, "RPBE against r²SCAN+rVV10": {"on_each_member's_sign": {"agree": 0, "disagree": 0, "too_close_to_tell": 3}, "on_each_pair's_order": {"agree": 0, "disagree": 0, "too_close_to_tell": 3}, "mean_difference": 0.01, "mean_absolute_difference_as_percent_of_the_mean_size": null, "mean_absolute_difference_in_changes_between_members_as_percent_of_their_mean_size": null}}}]}